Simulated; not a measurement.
{"formula": "NiCO3", "space_group": "R-3c", "property": "the elastic constants, and the bulk, shear and Young's moduli", "method": {"name": "small strains, starting from the crystal as relaxed in LAK", "program": "VASP 6.6.1", "run_in": "LAK", "as_run": ["VASP strained the relaxed crystal, in LAK."], "by_quantity": ["bulk modulus: LAK, Hill's mean"], "in_general": "The cell is strained slightly along each independent direction, its atoms are relaxed, and the elastic constants are read from the stresses, in the ground state's own method and magnetic order. The moduli are Hill's means for a dense polycrystal at 0 K. They say how a perfect crystal gives at first, and nothing of when it yields or breaks. Our DFT code, VASP or ABINIT gives the forces and stresses, and our own scripts fit the constants to them. Outside our DFT code they also relax the atoms, and they correct VASP's stress for its cutoff."}, "notes": ["VASP strained the relaxed crystal, in LAK."], "structure": {"cell": {"a": 4.635, "c": 14.845}, "sites": [["Ni", "6b", 0, 0, 0], ["C", "6a", 0, 0, 0.25], ["O", "18e", 0.2777, 0, 0.25]], "relaxed_in": "LAK", "starting_structure": "a measured one from the Crystallography Open Database"}, "values": {"bulk_modulus_in_GPa": 147, "shear_modulus_in_GPa": 77, "Young's_modulus_in_GPa": 196}, "notes_on_the_results": {"notes": ["Elastic constants in GPa (atoms relaxed under strains of about 1%, x along a and y in the plane of a and b): C₁₁ = 306, C₁₂ = 105, C₁₃ = 90.8, C₃₃ = 181, C₄₄ = 66.6, C₁₄ = 18.3.", "A polycrystal, by Hill's mean: bulk modulus 147 GPa, shear modulus 76.9 GPa, Young's modulus 196 GPa, Poisson's ratio 0.28."]}, "run_times": {"this_calculation": ["The learned potential PET-OMat, finite-difference Hessian to precondition DFT's relaxation, 5 runs (10 atoms): 10 to 13 s each on 4 vCPUs (Intel Xeon), summing to 58 s.", "VASP, LAK relaxation in a fixed cell for the elastic constants, 5 runs (10 atoms, 200 k-points, spin-polarised): from 1.9 min (1 step) to 8.6 min (3 steps) on 16 vCPUs (Intel Xeon), summing to 31 min.", "Together these used 8.4 vCPU-hours."]}}